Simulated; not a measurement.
{"fragment": "SiHCl3", "formula": "SiHCl3", "covered_by": "CH3*, 12 in the cell, or 8.8 a nm²", "face": "C54-TiSi₂(111)", "about": "Part of a network of reactions for the thermal atomic layer deposition of TiSi2 on itself. The slab was cut from the crystal at rev-vdW-DF2's lattice (a = 4.805, b = 8.267, c = 8.541 Å), and is 6.9 Å thick, with its lowest 42% of atoms held and Si outermost. In rev-vdW-DF2 it had the lowest surface energy of 26 endings of 9 low-index faces that aren't polar, each in its smallest cell, at chemical potentials midway between those of the film's equilibria with its two neighbouring solids. In rev-vdW-DF2's tests of this slab with Cl, CO and an adatom, a finer k-mesh than the energies' moved an energy of adsorption by up to 0.01 eV (1.1%), a wider cell (where the site was the same) by 0.006 eV (0.5%), and more held layers by 0.04 eV (3.5%), where the percentages are of those energies' mean size. The film is taken to be this form of the crystal, though it may grow in another, or be amorphous.", "method": "Plane-wave PAW DFT in our DFT code. rev-vdW-DF2 made the structures and vibrations, from starts that learned potentials proposed, and r²SCAN+rVV10, optB88-vdW and RPBE are single points on those structures. optB88-vdW is close kin to rev-vdW-DF2, so their agreement shows little. RPBE has no dispersion, so it binds large fragments too weakly, to the slab and to each other. A star marks what is adsorbed. Energies are electronic, with no zero-point energy unless they say so. PET-MAD ran with D3 dispersion. The slab is Ti24Si48, with its lowest 30 atoms held, in a cell of 1.36 nm² by 27.5 Å, with a dipole correction. Its k-mesh is 2×2 shifted for structures and 3×3 for energies, which are extrapolated from a Gaussian smearing of 0.2 eV. Each energy had a search for lower electronic states. rev-vdW-DF2's also tested for a magnet, and the other methods have spin only where it found one. In a bond or a structure the slab's atoms are marked (s) and the layer's (l), and z is from the slab's highest atom under the layer alone. Atoms count as bonded within 1.22 times the sum of their covalent radii plus 0.1 Å, and hollows of different stacking aren't told apart. Wavenumbers are with the slab held still, so by the reduced mass the stretch of a bond to one of its atoms is too low, by up to about half where that atom is much the lighter. The layer is held still too, so the stretch of a heavy atom's bond to one of its light atoms can be several times too low. The layer's copies are spectators, and whatever the equation names is added to them. Every structure has that same count, which stay whole on the slab but are arranged anew, and its energy is taken against the layer alone, as its own search arranged it, which needn't be the lowest way. What is added can squeeze the spectators into the rest of a small cell, which can cost more than on a wide face at this coverage. Only a metal atom that is added, bare or in a complex, may bond to spectators, and not if one of its ligands is their like. Any other bond to one counts as another species, and so as another step. Whether such a layer would form, or last at a process's temperature, isn't tested here.", "the_layer_alone_in_rev-vdW-DF2": {"copies_by_their_bonds": {"C to 1 Si": 8, "C to 1 Si and 1 Ti; H to 1 Ti": 4}, "it_rebuilds_the_face": "It moves atoms of the slab by up to about 1.4 Å."}, "known_errors": ["Against 9 binding energies of H, O and small molecules on Ru, Rh and Ir, derived from measurements, the mean absolute error was 0.33 eV (29% of the mean size) in rev-vdW-DF2, 0.49 (43%) in r²SCAN+rVV10, 0.33 (29%) in optB88-vdW and 0.29 (25%) in RPBE. In rev-vdW-DF2, all of them were too strong. RPBE's error is mostly that of NH₃ and two alkanes, which it binds too weakly or not at all. In rev-vdW-DF2, 7 differences between them of over 0.2 eV (0.61 on average) were 25% off, and 100% had the right sign. So rev-vdW-DF2 missed our pass mark (0.2 eV and 25%, with differences under 50% off and 85% right in sign). Trends between faces are barely tested. No measured case had a halogen, a precursor or a large ligand, or was on Mo or a compound.", "That check is of clean faces. Among spectators only two values were checked, water's binding among O on Ru and CO's barrier to burning among O on Rh (with 0.44 of a layer, against the measured 0.5), and the mean absolute error was 0.18 eV (20% of the mean size) in rev-vdW-DF2, 0.33 (37%) in r²SCAN+rVV10, 0.18 (21%) in optB88-vdW and 0.27 (30%) in RPBE. These are too few for a pass.", "A lower arrangement may exist. A fragment that is no step's reactant has seldom had such a start.", "Of 161 random states and tops on covered faces, a search twice as long from another seed found one lower by over 0.1 eV for 29 (18%), by 1.12 eV at most, and only a higher one for 25. It found one for 1 of the 2 that had none.", "In 14 random cases with no spin in the narrower cells, VASP's r²SCAN+rVV10 gave the saddles' heights over their two ends within 0.008 eV of this program's on average (1.0% of their mean size), and 0.04 eV at worst."], "search": "The learned potential PET-MAD relaxed 112 starts, and then 128 changes to the lowest. The starts brought the free molecule down onto the layer or into a hole in it, or took its poses from the clean face, so a lower form may lie behind a barrier. One more had DFT's state on the clean face, held while the spectators settled. Some were set aside, as one of the slab's atoms left its site (18 starts); two spectators came within bonding distance (4 starts); a spectator broke up (3 starts). Another learned potential relaxed the lowest again. DFT relaxed 5 of the proposed structures.", "reaction": "SiHCl3(g) → SiHCl3*", "its_energy_eV": {"covered": {"rev-vdW-DF2": -0.37, "r²SCAN+rVV10": -0.4, "optB88-vdW": -0.51, "RPBE": 0.27, "range": "0.78 eV, 201% of their mean size (0.14 eV without RPBE)", "signs": "differ, but only by RPBE's"}, "clean": {"rev-vdW-DF2": -0.37, "r²SCAN+rVV10": -0.38, "optB88-vdW": -0.48, "RPBE": 0.21}}, "rise_from_the_clean_face_eV": {"rev-vdW-DF2": 0.0, "r²SCAN+rVV10": -0.02, "optB88-vdW": -0.03, "RPBE": 0.06, "range": "0.09 eV, of values near zero (0.03 eV without RPBE)", "signs": "too near zero to tell"}, "in_rev-vdW-DF2": {"bonded": "it lies clear of the slab", "bonded_on_the_clean_face": "no bond to the slab", "bonds_to_the_slab_Å": "none, and the nearest contact is 3.26 Å", "own_bonds_Å": {"Cl1–Si2": 2.04, "Si2–H3": 1.48, "Si2–Cl4": 2.05, "Si2–Cl5": 2.05}, "bader_charge_e": -0.01, "bader_charges_e": {"Cl1": -0.73, "Si2": 2.8, "H3": -0.61, "Cl4": -0.73, "Cl5": -0.73}, "work_function_eV": {"the_layer_alone": 3.79, "with_it": 3.98}, "wavenumbers_cm-1": "15 20 29 41 51 57 165 167 238 465 563 567 774 785 2214", "to_the_nearest_spectators_Å": ["H3–H(l) 2.36", "H3–H(l) 2.55", "Cl5–H(l) 3.04"], "structure_Å": "Cl1 0.00 0.00 4.68; Si2 1.81 0.05 3.73; H3 1.62 0.17 2.27; Cl4 2.83 -1.67 4.15; Cl5 2.88 1.66 4.42; H(l) 0.80 2.20 1.38; H(l) 2.43 -1.76 0.83; H(l) 3.54 2.81 1.69"}, "doubts": ["Some of these results are doubtful; see the notes after them."], "notes_on_the_results": {"doubts": ["SiHCl3*, with the layer, moves an atom of the slab by about 1.44 Å, so it doesn't simply lie on the face as that was cut.", "SiHCl3* on the clean face has a pose 0.34 eV lower in rev-vdW-DF2 that counts as broken, though its Si–H distance is only 2.05 Å, so its energy depends on where a bond is taken to end.", "In rev-vdW-DF2 3 of 5 starts of SiHCl3* on the clean face didn't stay as they were. The lowest of those became SiCl3* + H*, 0.34 eV below the given state, which may be short-lived."]}, "run_times": ["a search for a fragment's layers with the learned potential PET-MAD (168 atoms): 6,295 s on 16 vCPUs (AMD EPYC).", "anneals by molecular dynamics, and relaxations with a learned potential, and not DFT (120 atoms): 109 s on one shared H100.", "relaxations with a learned potential, and not DFT, 2 runs (120 to 125 atoms): 1 to 4 s each on one shared H100.", "rev-vdW-DF2 relaxation of a slab in our DFT code, 9 runs (120 to 125 atoms): 94 to 555 s each on 16 vCPUs (AMD EPYC, Intel Xeon).", "rev-vdW-DF2 single point on a slab in our DFT code, with a search for lower electronic states, 4 runs (120 to 125 atoms): 34 to 463 s each on 16 vCPUs (AMD EPYC, Intel Xeon).", "a search for a fragment's poses with the learned potential PET-MAD (77 atoms): 491 s on 16 vCPUs (AMD EPYC).", "a search for a fragment's poses among spectators with the learned potential PET-MAD (125 atoms): 2,322 s on 16 vCPUs (Intel Xeon).", "a search for spectators' places around a held fragment with the learned potential PET-MAD (125 atoms): 468 s on 16 vCPUs (AMD EPYC).", "r²SCAN+rVV10 single point on a slab in our DFT code, with a search for lower electronic states, 2 runs (120 to 125 atoms): 161 to 232 s each on 16 vCPUs (AMD EPYC, Intel Xeon).", "optB88-vdW single point on a slab in our DFT code, with a search for lower electronic states, 2 runs (120 to 125 atoms): 55 to 114 s each on 16 vCPUs (AMD EPYC, Intel Xeon).", "RPBE single point on a slab in our DFT code, with a search for lower electronic states, 2 runs (120 to 125 atoms): 47 s each on 16 vCPUs (AMD EPYC, Intel Xeon).", "rev-vdW-DF2 force constants of an adsorbate by finite differences in our DFT code (125 atoms): 892 s on 16 vCPUs (Intel Xeon)."]}